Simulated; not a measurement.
{"formula": "Ag2Ga2Se3S", "space_group": "C2", "property": "Bader charges", "method": {"name": "r²SCAN, with Bader's analysis of the density", "program": "our DFT code", "known_error": "In our tests on over 100 crystals, our DFT code's and VASP's mean charges of an element differed by 0.01 e in the median, and by about 0.3 e at most, in perchlorates, where our DFT code's match a calculation with all the electrons."}, "notes": ["A Bader charge is not an oxidation state: in a salt it's usually smaller, and in an alloy it also counts how the atoms share the space.", "Our own script averages the atoms' charges, and gives any maximum of the density on a bond between two like atoms of a non-metal or metalloid to those atoms.", "The remaining notes are on the crystal's structure and ground state.", "r²SCAN puts Cu's and Ag's filled d levels too high, so such a compound's gap is typically 0.6 to 1.1 eV too narrow, and can close."], "values": {"mean_charges_e": {"Ag": 0.37, "Ga": 1.15, "Se": -0.72, "S": -0.88}, "mean_basin_volumes_Å3": {"Ag": 22.8, "Ga": 14.1, "Se": 30.4, "S": 26.2}}, "structure": {"cell": {"a": 12.29, "b": 6.012, "c": 5.885, "beta": 118.44}, "sites": [["Ag", "4c", 0.1138, 0, 0.827], ["Ga", "4c", 0.1246, 0.4961, 0.3762], ["Se", "2a", 0, 0.7206, 0], ["Se", "4c", 0.2428, 0.2357, 0.2697], ["S", "2b", 0, 0.3004, 0.5]], "relaxed_in": "r²SCAN", "starting_structure": "a calculated one from the Materials Project"}, "ground_state": {"method": "r²SCAN", "program": "our DFT code", "energy_above_hull_meV_per_atom": 2, "magnetic_order": "none"}, "run_times": {"this_property": ["Our DFT code, r²SCAN single point with Bader charges (8 atoms, 200 k-points): 13 s on 4 vCPUs (AMD EPYC)."]}}